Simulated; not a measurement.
{"formula": "TlMgMnCl5", "space_group": "C2/c", "property": "band gap", "method": {"name": "HSE06, without phonons or spin–orbit coupling, but for the values that name the coupling", "program": "dft", "known_error": "In our tests on 44 magnetic insulators of 3d metals, HSE06 missed the measured gap, mostly an edge of absorption, by 0.7 eV on average, and was usually too wide."}, "notes": ["Whether the gap is direct is judged in the zone of the magnetic cell, which is twice as large as the crystal's primitive cell and folds its bands.", "Excitations within a partly filled d shell can absorb light far below this gap.", "That is with the moments along c, and is only an estimate, since a magnet's band edges may be other states in the two methods.", "The remaining notes are on the crystal's structure and ground state.", "r²SCAN+U+rVV10 can choose the wrong magnetic order, or give one to a crystal that really has none."], "caution": "The crystal's structure or ground state is in some doubt; see the notes after the results.", "structure": {"cell": {"a": 8.479, "b": 11.526, "c": 9.114, "beta": 110.09}, "sites": [["Tl", "4e", 0, 0.3396, 0.25], ["Mg", "4a", 0, 0, 0], ["Mn", "4e", 0, 0.6816, 0.25], ["Cl", "4e", 0, 0.0702, 0.25], ["Cl", "8f", 0.1125, 0.1987, 0.5997], ["Cl", "8f", 0.1959, 0.4304, 0.9499]], "relaxed_in": "r²SCAN+U+rVV10 (U = 1.7 eV on Mn)", "starting_structure": "a calculated one from the Alexandria database"}, "values": {"band_gap_eV": 5.24, "gap_type": "indirect", "least_direct_gap_eV": 5.27, "band_gap_with_spin_orbit_eV": 4.97, "sizes_of_the_largest_moments_within_atomic_spheres_μB": {"Mn": 4.35}}, "ground_state": {"method": "r²SCAN+U+rVV10", "program": "dft", "energy_above_hull_meV_per_atom": 62, "band_gap_eV": 4.57, "band_gap_with_spin_orbit_eV": 4.31, "magnetic_order": "antiferromagnetic"}, "notes_on_the_results": {"notes": ["The gap with spin–orbit coupling is HSE06's, less the 0.27 eV that the coupling takes from the gap in r²SCAN+U+rVV10 on this structure.", "The remaining notes are on the crystal's structure and ground state.", "The ground state's band edges weren't searched for again with spin–orbit coupling, so its gap with that may be too wide."]}, "run_times": {"this_property": ["HSE06 single point with band energies (32 atoms, 8 k-points, bands at 6 k-points, spin-polarised): 46 s on 32 vCPUs (AMD EPYC)."]}}